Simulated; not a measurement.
{"formula": "SrAu3Sb2", "space_group": "P-1", "property": "plasma frequency and Fermi velocity", "method": {"name": "r²SCAN+rVV10", "program": "The DFT code and BoltzTraP2 26.3.1", "known_error": "In our tests on 28 metals, its plasma frequencies missed the measured ones by 13% in the median and were mostly too high, most of all in the magnets Fe and FeSn, at 1.7 and 2.6 times the measured."}, "notes": ["BoltzTraP2 interpolated the bands from 8380 irreducible k-points. The sums over the Fermi surface are at 300 K, without spin–orbit coupling. The plasma frequency is Drude's, unscreened. All electrons are taken to have one mean free path λ, which isn't calculated. Correlations that make electrons heavier are left out."], "caution": "The crystal's structure or ground state is in some doubt; see the notes after the results.", "structure": {"cell": {"a": 4.884, "b": 7.717, "c": 8.737, "alpha": 112.84, "beta": 104.41, "gamma": 93.79}, "sites": [["Sr", "2i", 0.1407, 0.1031, 0.3068], ["Au", "2i", 0.177, 0.3908, 0.0753], ["Au", "2i", 0.324, 0.5817, 0.6303], ["Au", "2i", 0.3353, 0.2659, 0.7551], ["Sb", "2i", 0.205, 0.6971, 0.3754], ["Sb", "2i", 0.3728, 0.809, 0.9759]], "relaxed_in": "r²SCAN+rVV10", "starting_structure": "a calculated one from the Alexandria database"}, "values": {"plasma_frequency_eV": 2.08, "rms_fermi_velocity_1e5_m_per_s": 4.9, "resistivity_times_mean_free_path_1e-16_ohm_m2": 61.2, "lowest_plasma_frequency_eV": 1.45, "highest_plasma_frequency_eV": 2.55, "resistivity_times_mean_free_path_along_best_axis_1e-16_ohm_m2": 44.2, "resistivity_times_mean_free_path_along_worst_axis_1e-16_ohm_m2": 119}, "ground_state": {"method": "r²SCAN+rVV10", "program": "dft", "energy_above_hull_meV_per_atom": 58, "magnetic_order": "none"}, "notes_on_the_results": {"notes": ["The plasma frequency is 2.55 eV at 24° from [110], 2.09 at 14° from [101] and 1.45 at 24° from [1−10], with a root mean square of 2.08. On their own k-mesh, these sums have 0.17 states per eV and atom at the Fermi level.", "The resistivity times λ is 44.2 × 10⁻¹⁶ Ω m² at 20° from [11−1], 55.6 at 21° from [101] and 119 at 25° from the normal to the ac plane, with a harmonic mean of 61.2.", "The remaining notes are on the crystal's structure and ground state.", "The crystal's relaxation moved far from the starting structure."]}, "run_times": {"this_property": ["r²SCAN+rVV10 single point with band energies, 17 runs (12 atoms, 200 k-points): from 17 s (bands at 152 k-points) to 73 s (bands at 1,197 k-points) on 16 vCPUs, summing to 14 min.", "BoltzTraP2, band interpolation and Boltzmann transport, 4 runs (12 atoms, 4 bands): from 3 s (152 irreducible k-points) to 40 s (3,038 irreducible k-points) on 4 vCPUs (Intel Xeon), summing to 53 s.", "BoltzTraP2, band interpolation and Boltzmann transport (12 atoms, 4 bands, 8,380 irreducible k-points): 2.9 min on 32 vCPUs (AMD EPYC).", "Together these used 5.2 vCPU-hours."]}}